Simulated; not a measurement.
{"step": "SiClN(C(CH3)(NCH(CH3)2))(CH(CH3)2)* → iPr-amd* + SiCl*", "abbreviations": {"iPr-amd": "N,N'-diisopropylacetamidinate, C8H17N2"}, "face": "NiSi(010)", "about": "Part of a network of reactions for the thermal atomic layer deposition of NiSi on itself. The slab was cut from the crystal at rev-vdW-DF2's lattice (a = 5.156, b = 3.364, c = 5.600 Å), and is 6.7 Å thick, with its lowest 40% of atoms held and Ni and Si outermost. In rev-vdW-DF2 its surface energy is 16% above that of the lowest face that was tried, (111), at chemical potentials midway between those of the film's equilibria with its two neighbouring solids. In rev-vdW-DF2's tests of this slab with Cl, CO and an adatom, a finer k-mesh than the energies' moved an energy of adsorption by up to 0.01 eV (0.9%), a wider cell (where the site was the same) by 0.05 eV (3.9%), and more held layers by 0.03 eV (2.3%), where the percentages are of those energies' mean size. Large adsorbates in the wide cell also shift the top atoms sideways, by up to 0.5 Å, which those tests don't cover. ", "method": "Plane-wave PAW DFT in our DFT code. rev-vdW-DF2 made the structures and vibrations, from starts that learned potentials proposed, and r²SCAN+rVV10, optB88-vdW and RPBE are single points on those structures. optB88-vdW is close kin to rev-vdW-DF2, so their agreement shows little, and RPBE has no dispersion, so it binds large fragments too weakly. A star marks what is adsorbed. Each fragment is alone in its cell on a clean face, where a film that grows is crowded and rough. Energies are electronic, with no zero-point energy unless they say so. The slab is Ni60Si60, with its lowest 48 atoms held, in a cell of 1.73 nm² by 25 Å, with a dipole correction. Its k-mesh is 2×2 shifted for structures and 3×3 shifted for energies, which are extrapolated from a Gaussian smearing of 0.2 eV. Each energy had a search for lower electronic states. rev-vdW-DF2's also tested for a magnet, and the other methods have spin only where it found one. Wavenumbers are with the slab held still, so by the reduced mass the stretch of a bond to one of its atoms is too low, by up to about half where that atom is much the lighter. Reactants and products are each at their lowest found, and apart, from runs that aren't among those timed here. Atoms count as bonded within 1.22 times the sum of their covalent radii plus 0.1 Å, and hollows of different stacking aren't told apart.", "search": "The learned potential PET-MAD began 18 scans and 40 guesses with the bonds half made, and refined the lowest, which it also tried at 24 other places. Another learned potential climbed from 32 copies of the lowest tops. DFT tried 1 of the lowest paths, and a lower one may exist. Moves between sites and conformers are taken to be faster than the step. One calculator jumped between all these structures, which is the likely cause of any warning on its trajectory's energy.", "known_errors": ["Against 15 barriers of small molecules on Ru, Rh, Ir and NiAl, derived from measurements (three are those of functionals that match molecular beams, one of them RPBE), the mean absolute error was 0.41 eV (46% of the mean size) in rev-vdW-DF2, 0.50 (55%) in r²SCAN+rVV10, 0.35 (39%) in optB88-vdW and 0.16 (18%) in RPBE. On average rev-vdW-DF2 put the 7 from the gas 0.56 eV (77%) too low, the 5 splittings on the surface 0.29 eV (31%) too low and the 3 recombinations 0.28 eV (22%) too high. In rev-vdW-DF2, 29 differences between them of over 0.2 eV (0.87 on average) were 58% off, and 86% had the right sign. So rev-vdW-DF2 missed our pass mark (0.2 eV and 25%, with differences under 50% off and 85% right in sign). RPBE met it. Trends between faces are barely tested. No measured case had a halogen, a precursor or a large ligand, or was on Mo or a silicide.", "A random 162 steps were searched again on PET-MAD alone, about three times as hard and from another seed. In rev-vdW-DF2 its top was over 0.1 eV lower (about 14% of a typical barrier) in 24, and that much higher in 11. Only 10 of the lower ones were converged saddles that lead to the products, and those were at most 0.5 eV lower.", "As a test of the program alone, VASP made r²SCAN+rVV10 single points on the same structures for 1099 steps of smaller fragments without spin. Its barriers differed from our DFT code's by a mean 0.004 eV (0.6% of their mean size), and by at most 0.03."], "outcome": "The top is a saddle that was converged on DFT's forces, with a negative curvature along its mode. DFT relaxations from its two sides gave the structures before and after it. Those could stop at 0.05 eV/Å, so either may be a shelf and no true minimum.", "top_above_the_reactants_eV": {"rev-vdW-DF2": 0.27, "r²SCAN+rVV10": 0.42, "optB88-vdW": 0.41}, "reaction_energy_eV": {"rev-vdW-DF2": -0.77, "r²SCAN+rVV10": -0.79, "optB88-vdW": -0.7, "RPBE": -1.08, "range": "0.38 eV, 46% of their mean size (0.09 eV without RPBE)", "signs": "agree"}, "rates": {"about": "By transition-state theory, at kT/h over the highest in free energy of the top and the two sides, with no tunnelling, diffusion or count of equivalent paths. Where two fragments meet, a constant is per site, and is to be multiplied by both coverages. The adsorbate's atoms vibrate harmonically on a rigid slab, with imaginary modes and those under 50 cm⁻¹ raised to that, which understates the entropy of what is loosely bound.", "°C": [200, 300, 400], "forward": {"rev-vdW-DF2_zero_point_change_to_the_top_eV": -0.04, "rev-vdW-DF2_prefactor_over_the_top_at_300_°C_per_s": "8.6e+12", "log10_rate_constant_per_s": {"rev-vdW-DF2": [10.5, 11.0, 11.3], "r²SCAN+rVV10": [8.9, 9.6, 10.2], "optB88-vdW": [9.0, 9.7, 10.2], "RPBE": [12.2, 12.3, 12.5], "range": [3.3, 2.7, 2.3], "range_without_RPBE": [1.6, 1.4, 1.1]}}, "backward": {"rev-vdW-DF2_zero_point_change_to_the_top_eV": -0.06, "rev-vdW-DF2_prefactor_over_the_top_at_300_°C_per_s": "7.0e+11", "log10_rate_constant_per_s": {"rev-vdW-DF2": [1.4, 3.2, 4.5], "r²SCAN+rVV10": [-0.3, 1.8, 3.3], "optB88-vdW": [0.7, 2.7, 4.0], "RPBE": [-0.2, 1.9, 3.4], "range": [1.7, 1.4, 1.2], "range_without_RPBE": [1.7, 1.4, 1.2]}}}, "in_rev-vdW-DF2": {"apart": {"SiClN(C(CH3)(NCH(CH3)2))(CH(CH3)2)*": "C to 1 Si; N to 1 Si; Si to 1 Ni and 2 Si", "iPr-amd*": "N to 1 Si (×2)", "SiCl*": "Si to 2 Ni and 2 Si"}, "along_the_path": {"before": {"eV_against_the_top_on_the_structures_mesh": -0.01, "parting_N17–Si18_Å": 2.08, "bonded": "N to 1 Si (×2); Si to 1 Ni and 1 Si"}, "top": {"eV_against_the_top_on_the_structures_mesh": 0.0, "parting_N17–Si18_Å": 2.25, "bonded": "N to 1 Si (×2); Si to 2 Ni and 1 Si"}, "after": {"eV_against_the_top_on_the_structures_mesh": -0.32, "parting_N17–Si18_Å": 3.38, "bonded": "N to 1 Si (×2); Si to 2 Ni and 1 Si"}}, "at_the_top": {"bonds_to_the_slab_Å": {"N6–Si(s)": [1.86], "N17–Si(s)": [2.01], "Si18–Ni(s)": [2.25, 2.75], "Si18–Si(s)": [2.37]}, "own_bonds_Å": {"C1–C5": 1.51, "C5–N6": 1.34, "N6–C7": 1.51, "C7–C9": 1.53, "C7–C13": 1.52, "C5–N17": 1.41, "N17–Si18": 2.25, "Si18–Cl19": 2.13, "N17–C20": 1.54, "C20–C22": 1.52, "C20–C26": 1.54}, "bader_charge_e": -0.7, "bader_charges_e": {"C1": 0.0, "C5": 0.86, "N6": -1.36, "C7": 0.31, "C9": 0.01, "C13": 0.0, "N17": -1.29, "Si18": 1.0, "Cl19": -0.74, "C20": 0.26, "C22": 0.01, "C26": 0.02}, "work_function_eV": {"clean": 5.02, "with_it": 4.0}, "d_band_centre_of_the_bonded_atoms_when_clean_eV": -1.77, "largest_move_of_a_slab_atom_Å": 0.46, "wavenumbers_cm-1": "52i 62 63 77 85 91 106 123 133 156 169 180 184 202 212 230 240 250 261 294 314 323 352 394 411 436 450 466 497 521 586 612 740 819 852 877 901 918 929 932 943 965 1004 1077 1081 1090 1117 1141 1151 1205 1288 1297 1323 1336 1342 1344 1350 1361 1372 1379 1387 1409 1411 1412 1415 1428 1436 1439 1450 1460 2821 2829 2889 2914 2935 2951 2957 2966 2974 2990 3005 3013 3020 3026 3030 3047 3067", "structure_Å": "C1 0.00 0.00 3.02; H2 -0.13 -0.41 4.03; H3 0.70 0.84 3.06; H4 0.48 -0.79 2.40; C5 -1.25 0.39 2.27; N6 -1.38 1.66 1.87; C7 -1.04 2.69 2.92; H8 -0.77 2.12 3.82; C9 -2.31 3.48 3.25; H10 -2.10 4.14 4.11; H11 -3.14 2.81 3.50; H12 -2.61 4.12 2.41; C13 0.12 3.61 2.57; H14 -0.10 4.20 1.66; H15 0.29 4.32 3.39; H16 1.06 3.06 2.39; N17 -2.15 -0.62 1.87; Si18 -4.21 0.18 1.41; Cl19 -4.92 0.48 3.38; C20 -2.12 -1.78 2.89; H21 -1.11 -2.22 2.80; C22 -3.12 -2.89 2.57; H23 -2.96 -3.70 3.30; H24 -4.16 -2.55 2.65; H25 -2.99 -3.34 1.57; C26 -2.38 -1.33 4.34; H27 -3.42 -1.50 4.62; H28 -2.18 -0.26 4.51; H29 -1.74 -1.91 5.02; Si(s) -1.98 2.17 0.18; Si(s) -1.74 -1.34 0.04; Si(s) -5.33 -1.46 0.12; Ni(s) -4.18 1.93 0.01; Ni(s) -6.44 0.71 -0.11"}}, "notes": ["Whatever has over nine atoms other than H is in a wider cell than the rest. Each energy is taken against its own cell's clean slab."], "doubts": ["Some of these results are doubtful; see the notes after them."], "notes_on_the_results": {"doubts": ["The top moves distant atoms of the slab by up to 0.46 Å, so its energy may include a change of the face itself."]}, "run_times": ["a search for a fragment's poses with the learned potential PET-MAD (149 atoms): 1,861 s on 16 vCPUs (Intel Xeon).", "a search for a step's saddles with the learned potential PET-MAD (149 atoms): 1,741 s on 16 vCPUs (Intel Xeon).", "rev-vdW-DF2 search for a saddle and its ends in our DFT code, with the learned potential PET-MAD choosing the steps (149 atoms): 1,070 s on 16 vCPUs (AMD EPYC).", "rev-vdW-DF2 relaxation of a slab in our DFT code (120 atoms): 128 s on 16 vCPUs (Intel Xeon).", "rev-vdW-DF2 single point on a slab in our DFT code, with a search for lower electronic states, 2 runs (120 atoms): 95 to 746 s each on 16 vCPUs (Intel Xeon).", "r²SCAN+rVV10 single point on a slab in our DFT code, with a search for lower electronic states, 2 runs (120 to 149 atoms): 378 to 472 s each on 16 vCPUs (AMD EPYC, Intel Xeon).", "optB88-vdW single point on a slab in our DFT code, with a search for lower electronic states, 2 runs (120 to 149 atoms): 124 to 204 s each on 16 vCPUs (AMD EPYC, Intel Xeon).", "RPBE single point on a slab in our DFT code, with a search for lower electronic states, 2 runs (120 to 149 atoms): 119 to 150 s each on 16 vCPUs (Intel Xeon).", "searches for saddles and their ends with a learned potential, and not DFT (149 atoms): 27 s on one shared H100.", "a run of our DFT code that needed more memory (149 atoms): 1,047 s on 16 vCPUs (AMD EPYC).", "rev-vdW-DF2 single point on a slab in our DFT code, with a search for lower electronic states (149 atoms): 251 s on 32 vCPUs (AMD EPYC).", "rev-vdW-DF2 force constants of an adsorbate by finite differences in our DFT code, 5 runs (149 atoms): 880 to 4,530 s each on 16 vCPUs (AMD EPYC, Intel Xeon)."]}